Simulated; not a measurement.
{"formula": "Ba2MnTaO6", "space_group": "I4/mmm", "property": "magnetic ground state among collinear orders", "method": {"name": "r²SCAN+U (U = 1.7 eV on Mn)", "program": "dft", "known_error": "On oxides and halides with a U in our tests, it told rightly whether a magnet has a net moment or is an antiferromagnet in 158 of 184, missed measured ordered moments by 0.3 μB on average, and gave an order to 10 of 11 that really have none. Its competing phases and elements may have used any of our builds. Put on one zero, their energies agreed within 0.13 meV per atom in nine of ten, but about one magnetic run in fifty ended in another state."}, "notes": ["The moments are spins alone, and a site's is that within a sphere whose radius is about 0.4 of its atom's shortest bond.", "A label such as O1 counts that element's sites, in the structure's order.", "The values with spin–orbit coupling rest on a further run, with no atom moved and the spins started along c. All the others leave it out.", "In our tests on oxides, the gap in r²SCAN with a U missed measured ones by 0.5 eV on average, and was about as often too wide as too narrow.", "With a U, an order of the d orbitals can distort a crystal far more than it really does."], "caution": "Some of these results are doubtful; see the notes after them.", "values": {"magnetic_order": "antiferromagnetic", "kind_of_order_is_decided_in_this_method": true, "net_moment_μB_per_formula_unit": 0.0, "site_moments_μB": {"Mn": [3.34, -3.34], "O1": [0.05, -0.05]}, "with_spin_orbit": {"sizes_of_spin_moments_μB": {"Mn": 3.34}}, "without_it_on_the_same_k_points": {"sizes_of_spin_moments_μB": {"Mn": 3.34}}, "list_of_orders": [{"order": "the ground state's order (spins opposed in all of the Mn–Mn pairs at 5.59 Å and half at 5.85 Å)", "energy_meV_per_magnetic_atom": -8.5}, {"order": "spins opposed in half of the Mn–Mn pairs at 5.59 Å and half at 5.85 Å", "energy_meV_per_magnetic_atom": -6.7}, {"order": "spins opposed in none of the Mn–Mn pairs at 5.59 Å and all at 5.85 Å", "energy_meV_per_magnetic_atom": -3.2}, {"order": "parallel spins", "energy_meV_per_magnetic_atom": 0}]}, "structure": {"cell": {"a": 5.591, "c": 8.615}, "sites": [["Ba", "4d", 0, 0.5, 0.25], ["Mn", "2a", 0, 0, 0], ["Ta", "2b", 0, 0, 0.5], ["O", "4e", 0, 0, 0.2711], ["O", "8h", 0.2462, 0.2462, 0]], "relaxed_in": "r²SCAN+U (U = 1.7 eV on Mn)", "starting_structure": "a calculated one from the Materials Project"}, "ground_state": {"method": "r²SCAN+U", "program": "dft", "energy_above_hull_meV_per_atom": 2}, "notes_on_the_results": {"notes": ["By their coarse meshes of k-points, the list's energies can be several meV off.", "The crystal's relaxation began in space group Fm-3m with 10 atoms in the primitive cell, and didn't keep that symmetry.", "Spins are opposed in all of the Mn–Mn pairs at 5.59 Å and in half at 5.85 Å. The spins form alternating (1 −1 0) layers, 4.0 Å apart. In the usual cubic axes of the undistorted crystal, they are (100) layers.", "This is the lowest state found from four collinear starts. The list's distances and energies, per Mn, are from rougher runs with fewer k-points, on the structure relaxed from parallel spins. With the two compared states relaxed and with the full k-points, this state lies 8.5 meV per Mn below parallel spins. In rougher runs, whose k-points may differ, another magnetic order lies only 1.8 meV per Mn above the one that is given, and has a gap in r²SCAN+U that is about 0.9 eV wider.", "The electrons with a U may settle in several states, and this is the lowest that a search found in this cell. The orbitals with a U have less symmetry than the starting structure, and the atoms were free to follow. A run that starts from free atoms' orbitals, with high parallel spins, ends instead in a metal. That lies 3 meV per atom above the lowest state that a search of the orbitals finds, with both on a starting guess that a learned potential had relaxed and DFT hadn't."]}}